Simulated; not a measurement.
{"subject": "A step of wet etching: the Si–O bond of SiF–O at a corner of the cage Si₄O₆, whose other corners bear H, attacked in water by OH⁻, with 3 further water molecules", "context": "The cluster is a free molecule that stands for one site of SiO₂, with no lattice to hold it. The etchant is met in TMAH, KOH and ammonia baths. Clusters and etchants are crossed systematically, so this needn't be a workable etch, and one step's rate isn't a film's etch rate.", "cluster_smiles": "F[Si:1]12O[SiH]3O[SiH](O[SiH](O3)[O:2]1)O2", "etchant_smiles": "[OH-:3]", "numbered_atoms": "1 is the centre, 2 leaves it, and 3 or an atom like it attacks. Protons on N, O, S and halogens are free to move, so the names are of the starting forms.", "total_charge": -1, "method": {"search": "A learned potential (OrbMol-v2), with a correction for the solvent that we fitted to DFT, searched at random for the complexes, intermediates and saddles, with protons passing directly or by way of the other molecules. It kept only paths on which the named etchant breaks the named bond, though a water may bind the centre too, and which leave the cluster's other bonds whole. So an attack by another of the molecules, on another bond or on a capping group may be faster. Most of that search ran on a quicker network that we taught to copy the potential, which then refined the lowest. All structures are closed shells, so no path by way of radicals, or of the solid's own electrons and holes, was searched.", "structures_and_vibrations": "B3LYP-D4 in PySCF, in a C-PCM continuum of water with SMD's radii (but at least 2 Å for metals), then converged the lowest candidates, followed each saddle downhill to both its ends by relaxations in short steps, and gave the vibrations, by differences of its forces. Its basis is def2-SVP on H to F, and def2-TZVP on heavier atoms without the main groups' f functions, with diffuse functions on N, chalcogens and halogens. Every structure, vibration and energy here is from DFT or beyond. ", "energies": "Final energies are single points by PySCF, in the def2-TZVPD basis with density fitting, in SMD's continuum of water at 25 °C, with SMD18's radii for Br and I and at least 2 Å for each metal. Elements past Kr have def2's scalar-relativistic core potentials, and there is no other relativity, no spin–orbit coupling and no counterpoise correction. The second continuum is C-PCM, with 1.2 times the van der Waals radii (1.32 Å for H, and at least 2.4 Å for metals) and no surface tensions. The values in a vacuum are on the same structures. There most ions with two or more negative charges don't bind their last electrons, which only the basis holds in. CCSD(T) is a composite estimate of its basis limit in a vacuum, with ωB97M-V's solvation energy added: Hartree–Fock in quadruple zeta, MP2's correlation extrapolated from triple and quadruple zeta (both by PySCF), and Psi4's DLPNO-CCSD(T) less its local MP2 in triple zeta, with its normal cut-offs, but for a tight one on pairs and looser ones on triples. The bases are jun-cc-pV(n+d)Z for H, B to F and Al to Cl, cc-pwCVnZ for the d block, and aug-cc-pwCVnZ less its highest diffuse shell for the heavier p block, with core potentials from Cu on. The d block's outer cores and the heavier p block's d shells are correlated, and other cores are frozen. On 14 small reactions of ours, the local approximation was 0.014 eV (0.6% of their mean size) from canonical CCSD(T) on average, and at most 0.04 eV (3%), and bound every complex a little too weakly.", "charges_and_bond_orders": "Charges, Wiberg's bond orders (both in intrinsic atomic orbitals) and frontier levels are ωB97M-V's in SMD. Atoms are numbered by their lines in that point's own structure, and angles are in degrees.", "free_energies": "A free energy adds to each method's energy the zero-point and thermal terms of a rigid rotor and harmonic oscillator, with Grimme's free-rotor entropy for soft modes, at 1 mol/L. Each state is the lowest arrangement that was found for it, with no symmetry number or entropy of conformers, so values are for one bond. Changes of conformer and of hydrogen bonds, the moves of protons away from an intermediate's centre or within the reactants' and products' complexes, and a metal's uptake of water are all taken to be fast.", "barriers_and_rates": "The barrier is the largest rise in free energy along the path, from the separate reactants, their complex, or any intermediate that is reached before that rise's top. B3LYP-D4, with estimated thermal terms, judges which minima off the path are so reached. But where such a minimum seemed deep enough to raise the barrier, and its way in lay within about 30 kJ/mol of that top, ωB97M-V at 25 °C settles it for all methods. Every method's barrier is along the path that is lowest by ωB97M-V, which needn't be its own lowest. Rates are Eyring's, with no tunnelling or recrossing. The continuum is that of pure water at 25 °C at every temperature, which is a rough stand-in for a hot or concentrated bath, and its own entropy is counted in the energy. Bringing molecules together costs a gas's entropy here, so a barrier from the separate reactants probably grows too fast with temperature, by roughly 15 kJ/mol in 100 K, and these rates give no reliable activation energy."}, "known_errors": "These calculations missed their check against measurements, in every method. On 31 measured rates of molecules in water, ωB97M-V's barriers are 13 kJ/mol (17%) off on average, which is over a hundredfold in rate. It orders 49 of 53 clearly different pairs of molecules' rates rightly, but its differences are about as far off as the measured ones are large. Against 19 etch rates of Si, Ge and their compounds, each taken as one site's barrier, it's 27 kJ/mol (30%) off, and orders only 16 of 21 clear pairs rightly, so it doesn't predict selectivities. Its 22 activation energies are 30 kJ/mol (51%) too low on average. No molecule tested an oxidation, fluoride's attack on Si, or any bond of Si or Ge but Si–O, and nothing tested HfO₂, ZrO₂, a low-k film or any III–V compound but AlN. For Si–O bonds, ωB97M-V's barriers are 13 kJ/mol (19%) too high on average for four methylsiloxanes with H₃O⁺ and OH⁻, but 30 (30%) too low against six etch rates of silica. Water's own path also runs in such a bath, so a barrier above water's doesn't mean that this etchant slows the step. In our own tests, three new searches in place of the one, with an earlier and less thorough way of following them up, moved 102 barriers by 4 kJ/mol (6%) on average, 13 of them by over 10, and by at most 26. Converging and vibrating the structures again in a triple-zeta basis on every atom moved 21 smaller cases' barriers by 1.2 kJ/mol (1.4%) on average, and by at most 4. The forces leave out the grid's response. Adding it, on a finer grid, moved 34 structures' free energies by 0.3 kJ/mol on average (0.4% of a typical barrier), and by at most 3.", "separate_reactants": {"about": "The zero of every level is the cluster alone at 1 mol/L, and the etchant together with its waters at 1 mol/L, each in the continuum.", "cluster": {"centre": "Si2", "centre's_charge": 2.02, "centre's_neighbours": [{"atoms": "Si2–O10", "group": "O(Si), which leaves", "length_ang": 1.638, "bond_order": 0.71, "charge": -1.01, "hydrogen_bonds_accepted": 0}, {"atoms": "Si2–F1", "group": "F", "length_ang": 1.573, "bond_order": 0.69, "charge": -0.54, "hydrogen_bonds_accepted": 0, "angle_from_the_leaving_atom": 112}, {"atoms": "Si2–O3", "group": "O(Si)", "length_ang": 1.638, "bond_order": 0.71, "charge": -1.01, "hydrogen_bonds_accepted": 0, "angle_from_the_leaving_atom": 107}, {"atoms": "Si2–O11", "group": "O(Si)", "length_ang": 1.638, "bond_order": 0.71, "charge": -1.01, "hydrogen_bonds_accepted": 0, "angle_from_the_leaving_atom": 107}], "highest_filled_eV": -12.175, "lowest_empty_eV": 0.788}, "etchant_with_its_waters": {"molecules": "OH⁻ + 3 H₂O", "highest_filled_eV": -9.85}}, "mechanism": "associative: the centre takes a new group, and the bond breaks afterwards", "lowest_path_found": [{"point": "the reactants' complex", "molecules": "Si₄H₃O₆F + OH⁻ + 3 H₂O", "free_energy_at_25_C_kJ_per_mol": {"ωB97M-V": 37.3, "PBE0-D3(BJ)": 37.0, "r²SCAN-D4": 34.9, "LC-ωPBE-D3(BJ)": 39.0, "ωB97M-V in C-PCM": 41.2}, "energy_without_thermal_terms_by_ωB97M-V_kJ_per_mol": -21.5, "centre": "Si2", "centre's_charge": 2.0, "centre's_neighbours": [{"atoms": "Si2–O10", "group": "O(Si), which leaves", "length_ang": 1.641, "bond_order": 0.71, "charge": -1.01, "hydrogen_bonds_accepted": 0}, {"atoms": "Si2–F1", "group": "F", "length_ang": 1.572, "bond_order": 0.7, "charge": -0.54, "hydrogen_bonds_accepted": 0, "angle_from_the_leaving_atom": 113}, {"atoms": "Si2–O3", "group": "O(Si)", "length_ang": 1.641, "bond_order": 0.71, "charge": -1.01, "hydrogen_bonds_accepted": 0, "angle_from_the_leaving_atom": 106}, {"atoms": "Si2–O11", "group": "O(Si)", "length_ang": 1.637, "bond_order": 0.71, "charge": -1.01, "hydrogen_bonds_accepted": 0, "angle_from_the_leaving_atom": 107}]}, {"point": "saddle 1", "what": "Between the two ends of its descents, Si2–O12 forms and H20 moves from O12 to O13.", "unstable_mode_per_cm": "68i", "that_mode_mostly_changes": ["Si2–O12"], "free_energy_at_25_C_kJ_per_mol": {"ωB97M-V": 38.7, "PBE0-D3(BJ)": 40.8, "r²SCAN-D4": 36.6, "LC-ωPBE-D3(BJ)": 42.6, "ωB97M-V in C-PCM": 41.1}, "energy_without_thermal_terms_by_ωB97M-V_kJ_per_mol": -21.3, "centre": "Si2", "centre's_charge": 1.99, "centre's_neighbours": [{"atoms": "Si2–O10", "group": "O(Si), which leaves", "length_ang": 1.641, "bond_order": 0.71, "charge": -1.01, "hydrogen_bonds_accepted": 0}, {"atoms": "Si2–F1", "group": "F", "length_ang": 1.574, "bond_order": 0.69, "charge": -0.54, "hydrogen_bonds_accepted": 0, "angle_from_the_leaving_atom": 116}, {"atoms": "Si2–O3", "group": "O(Si)", "length_ang": 1.655, "bond_order": 0.69, "charge": -1.01, "hydrogen_bonds_accepted": 0, "angle_from_the_leaving_atom": 104}, {"atoms": "Si2–O11", "group": "O(Si)", "length_ang": 1.639, "bond_order": 0.71, "charge": -1.01, "hydrogen_bonds_accepted": 0, "angle_from_the_leaving_atom": 108}, {"atoms": "Si2–O12", "group": "OH₂", "length_ang": 2.895, "bond_order": 0.07, "charge": -0.84, "hydrogen_bonds_accepted": 0, "angle_from_the_leaving_atom": 75}]}, {"point": "intermediate 1", "what": "an adduct", "molecules": "Si₄H₄O₇F⁻ + 3 H₂O", "free_energy_at_25_C_kJ_per_mol": {"ωB97M-V": -70.0, "PBE0-D3(BJ)": -61.6, "r²SCAN-D4": -66.8, "LC-ωPBE-D3(BJ)": -65.6, "ωB97M-V in C-PCM": -69.6}, "energy_without_thermal_terms_by_ωB97M-V_kJ_per_mol": -149.3, "centre": "Si2", "centre's_charge": 1.9, "centre's_neighbours": [{"atoms": "Si2–O10", "group": "O(Si), which leaves", "length_ang": 1.711, "bond_order": 0.61, "charge": -1.01, "hydrogen_bonds_accepted": 1}, {"atoms": "Si2–F1", "group": "F", "length_ang": 1.691, "bond_order": 0.51, "charge": -0.64, "hydrogen_bonds_accepted": 0, "angle_from_the_leaving_atom": 91}, {"atoms": "Si2–O3", "group": "O(Si)", "length_ang": 1.691, "bond_order": 0.65, "charge": -1.02, "hydrogen_bonds_accepted": 0, "angle_from_the_leaving_atom": 109}, {"atoms": "Si2–O11", "group": "O(Si)", "length_ang": 1.834, "bond_order": 0.49, "charge": -1.03, "hydrogen_bonds_accepted": 1, "angle_from_the_leaving_atom": 91}, {"atoms": "Si2–O12", "group": "OH", "length_ang": 1.673, "bond_order": 0.72, "charge": -0.86, "hydrogen_bonds_accepted": 1, "angle_from_the_leaving_atom": 126}]}, {"point": "saddle 2", "what": "Between the two ends of its descents, Si2–O10 breaks.", "unstable_mode_per_cm": "168i", "that_mode_mostly_changes": ["Si2–O10"], "free_energy_at_25_C_kJ_per_mol": {"ωB97M-V": -64.2, "PBE0-D3(BJ)": -56.6, "r²SCAN-D4": -64.1, "LC-ωPBE-D3(BJ)": -58.7, "ωB97M-V in C-PCM": -61.3}, "energy_without_thermal_terms_by_ωB97M-V_kJ_per_mol": -136.9, "centre": "Si2", "centre's_charge": 1.93, "centre's_neighbours": [{"atoms": "Si2–O10", "group": "O(Si), which leaves", "length_ang": 2.209, "bond_order": 0.26, "charge": -1.02, "hydrogen_bonds_accepted": 2}, {"atoms": "Si2–F1", "group": "F", "length_ang": 1.654, "bond_order": 0.55, "charge": -0.62, "hydrogen_bonds_accepted": 0, "angle_from_the_leaving_atom": 175}, {"atoms": "Si2–O3", "group": "O(Si)", "length_ang": 1.662, "bond_order": 0.67, "charge": -1.02, "hydrogen_bonds_accepted": 0, "angle_from_the_leaving_atom": 86}, {"atoms": "Si2–O11", "group": "O(Si)", "length_ang": 1.662, "bond_order": 0.68, "charge": -1.02, "hydrogen_bonds_accepted": 0, "angle_from_the_leaving_atom": 86}, {"atoms": "Si2–O12", "group": "OH", "length_ang": 1.635, "bond_order": 0.79, "charge": -0.88, "hydrogen_bonds_accepted": 0, "angle_from_the_leaving_atom": 82}], "other_imaginary_modes_counted_as_real_per_cm": ["4i"]}, {"point": "the products' complex", "molecules": "Si₄H₆O₈F⁻ + 2 H₂O", "free_energy_at_25_C_kJ_per_mol": {"ωB97M-V": -124.7, "PBE0-D3(BJ)": -119.5, "r²SCAN-D4": -128.4, "LC-ωPBE-D3(BJ)": -120.3, "ωB97M-V in C-PCM": -126.2}, "energy_without_thermal_terms_by_ωB97M-V_kJ_per_mol": -203.7, "centre": "Si2", "centre's_charge": 1.9, "centre's_neighbours": [{"atoms": "Si2–O10", "group": "OH(Si), which leaves", "length_ang": 4.657, "bond_order": 0, "charge": -0.94, "hydrogen_bonds_accepted": 0}, {"atoms": "Si2–F1", "group": "F", "length_ang": 1.732, "bond_order": 0.46, "charge": -0.63, "hydrogen_bonds_accepted": 1}, {"atoms": "Si2–O3", "group": "O(Si)", "length_ang": 1.685, "bond_order": 0.64, "charge": -1.02, "hydrogen_bonds_accepted": 0}, {"atoms": "Si2–O11", "group": "O(Si)", "length_ang": 1.791, "bond_order": 0.53, "charge": -1.04, "hydrogen_bonds_accepted": 0}, {"atoms": "Si2–O12", "group": "OH", "length_ang": 1.689, "bond_order": 0.67, "charge": -0.88, "hydrogen_bonds_accepted": 1}, {"atoms": "Si2–O14", "group": "OH", "length_ang": 1.67, "bond_order": 0.72, "charge": -0.92, "hydrogen_bonds_accepted": 0}]}], "barrier": {"at_25_C_kJ_per_mol": {"ωB97M-V": 38.7, "PBE0-D3(BJ)": 40.8, "r²SCAN-D4": 36.6, "LC-ωPBE-D3(BJ)": 42.6, "ωB97M-V in C-PCM": 41.2}, "range_over_the_methods_kJ_per_mol": 6.0, "that_range_as_percent_of_ωB97M-V's_barrier": 16, "by_ωB97M-V_it_runs": "from the separate reactants to saddle 1", "its_parts_by_ωB97M-V_kJ_per_mol": {"energy_in_a_vacuum": -42.5, "the_continuum": 21.2, "zero_point_energy": 7.0, "thermal_enthalpy": 0.0, "minus_T_times_entropy": 53.0}, "the_same_rise_by_the_structures'_B3LYP-D4_kJ_per_mol": 30.6}, "rates": [{"celsius": 25, "barrier_by_ωB97M-V_kJ_per_mol": 38.7, "log10_of_the_rate_per_second_with_1_mol_per_L_of_etchant": {"ωB97M-V": 6.0, "PBE0-D3(BJ)": 5.6, "r²SCAN-D4": 6.4, "LC-ωPBE-D3(BJ)": 5.3, "ωB97M-V in C-PCM": 5.6}, "log10_of_the_dilute_rate_constant_from_the_separate_reactants_by_ωB97M-V_L_per_mol_s": 6.0}, {"celsius": 80, "barrier_by_ωB97M-V_kJ_per_mol": 48.8, "log10_of_the_rate_per_second_with_1_mol_per_L_of_etchant": {"ωB97M-V": 5.7, "PBE0-D3(BJ)": 5.3, "r²SCAN-D4": 6.0, "LC-ωPBE-D3(BJ)": 5.1, "ωB97M-V in C-PCM": 5.3}}], "net_reaction": {"about": "That bond's reaction with the neutral reagent, between separate molecules in the continuum with no explicit water, each at 1 mol/L but for water, which is pure. Against eight measured equilibria, ωB97M-V's net reactions are 28 kJ/mol (109%) too favourable for the four in which HF replaces a borate's OH, and 6 (47%) off on average for the rest.", "smiles": "F[Si]12O[SiH]3O[SiH](O[SiH](O3)O1)O2 + O >> O[SiH]1O[SiH]2O[SiH](O1)O[Si](O)(F)O2", "free_energy_at_25_C_kJ_per_mol": {"ωB97M-V": -59.5, "PBE0-D3(BJ)": -63.2, "r²SCAN-D4": -66.3, "LC-ωPBE-D3(BJ)": -59.0, "CCSD(T)": -62.3, "ωB97M-V in C-PCM": -60.2}, "energy_without_thermal_terms_by_ωB97M-V_kJ_per_mol": -81.6}, "other_saddles_or_held_points": {"about": "These are the structures' own B3LYP-D4 energies, with no thermal terms, above the reactants' complex. None is on the paths above.", "list": [{"between": ["intermediate 1", "an adduct"], "is_a_saddle": true, "energy_kJ_per_mol": -31.0, "changing_bonds_ang": ["O–H 1.34", "O–H 1.12", "O–H 1.45", "O–H 1.06"]}, {"between": ["the reactants' complex", "an adduct"], "is_a_saddle": true, "energy_kJ_per_mol": 3.3, "changing_bonds_ang": ["Si–O 3.05"]}]}, "starts_in_the_search": 8631, "series": ["SiF with three bridges to a siloxane cage, in which what changes is the cage", "SiR with three bridges to the cage Si₄O₆, in which what changes is the group R on the centre", "SiF–O at a corner of the cage Si₄O₆, whose other corners bear H with each etchant"], "structures_ang": {"the separate cluster": ["F -0.163 0.864 -3.147", "Si -0.085 0.448 -1.631", "O 0.970 1.374 -0.787", "Si 1.143 1.030 0.836", "O -0.401 1.107 1.436", "Si -1.578 0.168 0.741", "O -0.970 -1.375 0.785", "Si 0.524 -1.666 0.128", "O 1.533 -0.581 0.873", "O 0.401 -1.105 -1.438", "O -1.532 0.581 -0.875", "H 2.094 1.893 1.518", "H -2.894 0.312 1.342", "H 0.960 -3.050 0.219"], "the reactants' complex": ["F -0.623 0.244 -3.320", "Si 0.086 -0.503 -2.132", "O 0.573 -2.006 -2.577", "Si 1.339 -2.929 -1.420", "O 0.281 -2.949 -0.143", "Si -0.254 -1.508 0.478", "O 1.136 -0.668 0.836", "Si 2.274 -0.453 -0.354", "O 2.599 -1.980 -0.908", "O 1.430 0.270 -1.597", "O -0.891 -0.704 -0.834", "O -0.430 2.738 -1.143", "O -1.427 2.285 1.225", "O -3.369 0.553 1.269", "O 0.476 1.451 2.827", "H 1.736 -4.246 -1.890", "H -1.168 -1.642 1.598", "H 3.444 0.297 0.071", "H 0.470 2.384 -1.124", "H -0.804 2.561 -0.212", "H -1.757 3.125 1.574", "H -2.606 1.230 1.268", "H -3.145 -0.071 1.974", "H -0.261 1.786 2.214", "H 0.891 0.735 2.321"], "saddle 1": ["F -0.503 0.358 -3.322", "Si 0.141 -0.353 -2.074", "O 0.570 -1.878 -2.557", "Si 1.283 -2.882 -1.446", "O 0.223 -2.914 -0.169", "Si -0.256 -1.469 0.487", "O 1.166 -0.700 0.881", "Si 2.325 -0.501 -0.293", "O 2.590 -2.025 -0.885", "O 1.540 0.299 -1.520", "O -0.854 -0.601 -0.796", "O -0.559 2.340 -1.277", "O -1.418 2.220 1.177", "O -3.400 0.542 1.380", "O 0.509 1.492 2.800", "H 1.621 -4.197 -1.967", "H -1.179 -1.600 1.601", "H 3.524 0.177 0.173", "H 0.358 2.642 -1.219", "H -0.882 2.308 -0.310", "H -1.729 3.095 1.452", "H -2.621 1.197 1.318", "H -3.137 -0.093 2.062", "H -0.238 1.786 2.178", "H 0.926 0.755 2.326"], "intermediate 1": ["F 1.627 1.409 1.319", "Si 0.931 0.024 0.646", "O 1.068 -0.827 2.102", "Si -0.206 -1.548 2.832", "O -0.688 -2.782 1.833", "Si -1.017 -2.320 0.266", "O -2.286 -1.244 0.409", "Si -1.934 0.122 1.281", "O -1.450 -0.444 2.769", "O -0.598 0.790 0.601", "O 0.250 -1.437 -0.230", "O 2.109 0.098 -0.540", "O 2.125 2.491 -1.949", "O -0.458 -0.427 -2.857", "O -0.660 2.251 -1.889", "H 0.073 -2.000 4.191", "H -1.363 -3.459 -0.580", "H -3.062 1.041 1.370", "H 2.038 -0.618 -1.189", "H 2.228 1.661 -1.428", "H 2.492 3.187 -1.384", "H -0.184 -0.837 -2.013", "H -0.572 0.520 -2.623", "H -0.764 1.888 -0.988", "H 0.301 2.462 -1.945"], "saddle 2": ["F -1.178 1.072 -2.939", "Si -0.611 0.574 -1.467", "O 0.535 1.766 -1.290", "Si 0.585 2.864 -0.068", "O -1.004 3.247 0.239", "Si -2.034 2.012 0.664", "O -1.319 1.282 1.958", "Si 0.236 0.708 1.714", "O 1.107 2.072 1.281", "O 0.186 -0.247 0.422", "O -1.973 0.952 -0.592", "O -0.281 -0.933 -2.008", "O -1.024 -2.626 0.909", "O 1.141 -3.782 -0.504", "O 2.584 -1.364 -0.193", "H 1.395 4.033 -0.389", "H -3.386 2.476 0.949", "H 0.768 0.138 2.953", "H 0.093 -1.548 -1.361", "H -1.869 -2.628 0.435", "H 0.338 -3.489 -0.021", "H -0.643 -1.723 0.750", "H 1.735 -3.001 -0.450", "H 2.878 -0.963 -1.024", "H 1.739 -0.894 0.032"], "the products' complex": ["F 2.339 1.142 -1.042", "Si 0.660 0.938 -1.416", "O 0.805 -0.674 -0.947", "Si -0.127 -1.971 -0.664", "O -1.505 -1.767 -1.560", "Si -2.195 -0.262 -1.358", "O -2.491 -0.185 0.273", "Si -1.845 -1.017 1.547", "O -0.630 -1.943 0.907", "O -1.276 -0.038 2.705", "O -1.088 0.823 -1.786", "O 0.342 2.095 -0.228", "O 0.976 1.274 2.314", "O 1.013 1.345 -2.997", "O 3.150 -0.140 1.252", "H 0.555 -3.227 -0.965", "H -3.446 -0.141 -2.106", "H -2.876 -1.868 2.147", "H -0.601 2.310 -0.176", "H -0.403 0.447 2.574", "H 0.776 1.674 1.433", "H 2.912 0.240 0.378", "H 0.225 1.344 -3.558", "H 1.743 0.691 2.116", "H 2.988 -1.091 1.156"]}, "run_times": ["search by a learned potential (OrbMol-v2) plus a model of solvation (25 atoms): 506 s on 32 vCPUs (AMD EPYC).", "convergence of saddles, with the descents to their ends, by B3LYP-D4 in C-PCM water, in PySCF, 4 runs (25 atoms): 693 to 1,015 s each on 16 vCPUs (AMD EPYC).", "relaxation of the lowest candidates by B3LYP-D4 in C-PCM water, in PySCF, 3 runs (25 atoms): 452 to 642 s each on 16 vCPUs (AMD EPYC, Intel Xeon).", "vibrations by B3LYP-D4 in C-PCM water, in PySCF, 5 runs (25 atoms): 551 to 851 s each on 32 vCPUs (AMD EPYC, Intel Xeon).", "def2-TZVPD single points in PySCF, in four functionals in SMD water, and in ωB97M-V also in C-PCM and a vacuum, 7 runs (25 atoms): 550 to 875 s each on 8 vCPUs (AMD EPYC, Intel Xeon).", "search by a learned potential (OrbMol-v2) plus a model of solvation, 3 runs (11 to 17 atoms): 17 to 298 s each on 16 vCPUs (AMD EPYC, Intel Xeon).", "relaxation of the lowest candidates by B3LYP-D4 in C-PCM water, in PySCF, 2 runs (14 to 17 atoms): 42 to 243 s each on 8 vCPUs (AMD EPYC).", "vibrations by B3LYP-D4 in C-PCM water, in PySCF, 2 runs (14 to 17 atoms): 225 to 376 s each on 16 vCPUs (AMD EPYC).", "relaxation of the lowest candidates by B3LYP-D4 in C-PCM water, in PySCF, 2 runs (3 to 11 atoms): 17 to 108 s each on 4 vCPUs (AMD EPYC).", "vibrations by B3LYP-D4 in C-PCM water, in PySCF, 2 runs (3 to 11 atoms): 7 to 101 s each on 4 vCPUs (AMD EPYC).", "search by a learned potential (OrbMol-v2) plus a model of solvation (3 atoms): 10 s on 4 vCPUs (AMD EPYC).", "def2-TZVPD single points in PySCF, in four functionals in SMD water, and in ωB97M-V also in C-PCM and a vacuum, 4 runs (3 to 17 atoms): 18 to 561 s each on 4 vCPUs (AMD EPYC)."]}